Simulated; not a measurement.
{"formula": "Mg2Au4ZnAl", "space_group": "R-3m", "property": "plasma frequency and Fermi velocity", "method": {"name": "r²SCAN", "program": "The DFT code and BoltzTraP2 26.3.1", "known_error": "In our tests on 28 metals, its plasma frequencies missed the measured ones by 13% in the median and were mostly too high, most of all in the magnets Fe and FeSn, at 1.7 and 2.6 times the measured."}, "notes": ["BoltzTraP2 interpolated the bands from 396 irreducible k-points. The sums over the Fermi surface are at 300 K, without spin–orbit coupling. The plasma frequency is Drude's, unscreened. All electrons are taken to have one mean free path λ, which isn't calculated. Correlations that make electrons heavier are left out."], "values": {"plasma_frequency_eV": 8.35, "rms_fermi_velocity_1e5_m_per_s": 13.4, "resistivity_times_mean_free_path_1e-16_ohm_m2": 9.64, "lowest_plasma_frequency_eV": 8.05, "highest_plasma_frequency_eV": 8.5, "resistivity_times_mean_free_path_along_best_axis_1e-16_ohm_m2": 9.31, "resistivity_times_mean_free_path_along_worst_axis_1e-16_ohm_m2": 10.4}, "structure": {"cell": {"a": 4.538, "c": 22.267}, "sites": [["Mg", "6c", 0, 0, 0.2523], ["Au", "6c", 0, 0, 0.1273], ["Au", "6c", 0, 0, 0.3773], ["Zn", "3a", 0, 0, 0], ["Al", "3b", 0, 0, 0.5]], "relaxed_in": "r²SCAN", "starting_structure": "a calculated one from the Alexandria database"}, "ground_state": {"method": "r²SCAN", "program": "dft", "energy_above_hull_meV_per_atom": 22, "magnetic_order": "none"}, "notes_on_the_results": {"notes": ["The plasma frequency is 8.50 eV in the ab plane and 8.05 along c, with a root mean square of 8.35. On their own k-mesh, these sums have 0.25 states per eV and atom at the Fermi level.", "The resistivity times λ is 9.31 × 10⁻¹⁶ Ω m² in the ab plane and 10.4 along c, with a harmonic mean of 9.64."]}, "run_times": {"this_property": ["r²SCAN single point with band energies (8 atoms, 392 k-points, bands at 58 k-points): 16 s on 4 vCPUs (AMD EPYC).", "r²SCAN single point with band energies, 4 runs (8 atoms, 392 k-points): from 9 s (bands at 169 k-points) to 13 s (bands at 396 k-points) on 16 vCPUs (AMD EPYC), summing to 46 s.", "BoltzTraP2, band interpolation and Boltzmann transport, 3 runs (8 atoms, 5 bands): from 14 s (169 irreducible k-points) to 18 s (58 irreducible k-points) on 4 vCPUs (AMD EPYC), summing to 49 s.", "Together these used 17 vCPU-minutes."]}}